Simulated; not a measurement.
{"formula": "BaNiSi3", "space_group": "Cmcm", "property": "optical response and colour of a metal", "method": {"name": "r²SCAN", "program": "dft", "known_error": "In our tests on 21 metals, its reflectance near 633 nm missed the measured one by 4 percentage points in the median, but by 19 to 28 in copper, TiN and AuAl₂, and in an earlier test by 38 in VN."}, "notes": ["The spectrum is that of independent particles, without local fields or spin–orbit coupling. The free electrons' damping isn't calculated, but taken as 0.1 eV. The transitions between bands are smeared by 0.1 eV, and their lifetimes, which would smooth peaks and dips, are left out.", "A reflectance is a flat surface's at normal incidence, and the colour is that of its mirror reflection in daylight. They and ε are means over polarisations. The film is free-standing and has that mean ε, and the sunlight is AM1.5G. The sphere is far smaller than the wavelength, and a value for a range is a mean over photon energy.", "The lowest plasmon is taken as the first energy at which ε₁ rises through zero with an ε₂ under 2, or under 5 if that zero is sharp. The strongest peak of energy loss can lie far higher. Over 8 eV ε₁ often grazes zero, so the plasmon can be many eV wide, and another zero could have counted. Its energy hasn't been tested against measurement."], "structure": {"cell": {"a": 6.09, "b": 10.008, "c": 6.106}, "sites": [["Ba", "4c", 0, 0.2373, 0.25], ["Ni", "4c", 0, 0.6151, 0.25], ["Si", "4c", 0, 0.8736, 0.25], ["Si", "8e", 0.2827, 0, 0]], "relaxed_in": "r²SCAN", "starting_structure": "a calculated one from the Alexandria database"}, "values": {"unscreened_plasma_energy_of_free_electrons_eV": 4.17, "least_unscreened_plasma_energy_over_polarisations_eV": 2.86, "polarisation_of_plasmon_and_onset": "along a", "lowest_plasmon_eV": 13.75, "interband_onset_eV": null, "reflectance_percent": {"450 nm": 51, "550 nm": 49, "633 nm": 54, "650 nm": 54}, "permittivity_at_633_nm": {"ε1": -0.42, "ε2": 17}, "interband_ε2": {"0.5 eV": 62, "0.75 eV": 42, "1 eV": 32, "1.25 eV": 26, "1.5 eV": 21, "2 eV": 17, "3 eV": 15, "5 eV": 10}, "plasmonic_quality_−ε1/ε2_at_633_nm": 0.02, "colour_CIELAB": {"L*": 76, "a*": 4, "b*": 0, "C*": 4}, "sunlight_absorbed_by_an_opaque_piece_percent": 43, "daylight_through_a_10_nm_film_percent": 28, "width_of_hyperbolic_range_eV": 0.0, "absorption_of_a_small_sphere_in_water_um2_per_um3": {"400 to 700 nm": 14, "700 to 1350 nm": 5.0}, "mean_interband_ε2_from_800_to_2500_nm": 34}, "ground_state": {"method": "r²SCAN", "program": "dft", "energy_above_hull_meV_per_atom": 92, "magnetic_order": "none"}, "notes_on_the_results": {"notes": ["The free electrons' plasma energy is 4.17 eV (4.8 along a, 2.9 along b and 4.6 along c). The plasmon is given for light polarised along a, where the crystal conducts best. That polarisation's ε₁ first rises through zero at 2.32 eV, but with an ε₂ of 15 that is too damped to count as a plasmon. The lowest zero that is sharp, or has little loss, is the plasmon at 13.75 eV.", "For light polarised along a, the ε₂ of the transitions between bands is already over 1 at 0.3 eV, the lowest energy that is looked at, so no onset is given. A clear window, in which it stays under 1 just above the plasmon, is looked for only where the plasmon lies under 5 eV.", "At 633 nm, by axis, ε is −4.1 + 18i along a, 10 + 14i along b and −7.3 + 19i along c. Depending on the polarisation, it reflects 57% along a, 43% along b and 61% along c, a contrast of 19 points by the unrounded values.", "The absorption of a small sphere of it in water has no strong, clear peak between 0.5 and 5 eV, but rises to 49 μm² per μm³ by 5 eV. The sphere's plasmon needs ε₁ near −3.5 and a small ε₂.", "From 0.57 eV to 3.70 eV, ε₁ is negative for one polarisation and positive for another, and that is the widest of several such stretches. But to count as hyperbolic it has to be larger in size than ε₂ in both, and no such range is 0.05 eV wide. Within that stretch it comes nearest at 1.28 eV, where ε is −16 + 30i along a, 8.4 + 14i along b and −11 + 34i along c."]}, "run_times": {"this_property": ["r²SCAN single point with independent-particle optics (10 atoms, 300 k-points, 150-point k-mesh for the optics, 117 bands, k·p interpolation between the k-points): 59 s on 4 vCPUs (AMD EPYC)."]}}